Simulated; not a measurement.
{"formula": "Ba2SrPt", "space_group": "Cmmm", "property": "one free layer's structure and bands, and the energy to peel it off the crystal", "method": {"name": "r²SCAN+rVV10", "program": "dft", "known_error": "In our tests its exfoliation energies lay within the wide scatter of measurements for three crystals and 35% under the one measurement for a fourth, and of gapless layers only graphene has been compared, whose work function it put 0.3 eV too low."}, "notes": ["The layer's values leave out spin–orbit coupling.", "The layer was relaxed with about 14 Å of vacuum between its images, keeping its symmetry, and wasn't tested for distortions or unstable vibrations. Its cell is converged to about 0.3% by its stress, with any steps made between relaxations in fixed cells.", "The space group and the ground state are the bulk crystal's, as are the sizes of the errors in the later notes, though their warnings about the method hold for the layer too."], "caution": "Some of these results are doubtful; see the notes after them.", "structure": {"free_layer": {"layer_group_in_its_standard_setting": "pmmm", "cell": {"a": 4.561, "b": 5.949, "gamma": 90.0}, "columns": ["element", "x", "y", "height_Å"], "atoms": [["Ba", 0.0, 0.0, -2.085], ["Ba", 0.0, 0.0, 2.085], ["Sr", 0.5, 0.5, 0.0], ["Pt", 0.5, 0.0, 0.0]], "relaxed_in": "r²SCAN+rVV10"}, "bulk_crystal": {"cell": {"a": 6.147, "b": 14.111, "c": 4.47}, "sites": [["Ba", "4i", 0, 0.1474, 0], ["Sr", "2c", 0.5, 0, 0.5], ["Pt", "2d", 0, 0, 0.5]], "relaxed_in": "r²SCAN+rVV10", "starting_structure": "a calculated one from the Alexandria database"}}, "values": {"exfoliation_energy_meV_per_Å2": 29.3, "exfoliation_energy_meV_per_atom": 201, "exfoliation_energy_from_a_better_stacking_meV_per_Å2": 35.6, "layer_band_gap_eV": 0.0, "layer_states_at_fermi_level_per_eV_per_atom": 1.06, "layer_work_function_eV": 2.23, "layer_magnetic_order": "none", "layer_thickness_between_outermost_nuclei_Å": 4.17, "layer_strain_when_freed_percent": {"least": -3.2, "greatest": 2.0}, "layer_spacing_in_the_crystal_Å": 7.06, "shortest_contact_between_layers_Å": 4.22}, "ground_state": {"method": "r²SCAN+rVV10", "program": "dft", "energy_above_hull_meV_per_atom": 47, "magnetic_order": "none"}, "notes_on_the_results": {"notes": ["Those differ slightly, which adds to the error of any difference between the runs, and can by itself fail a check.", "By an estimate from runs of rigid layers, the crystal would gain 6.3 meV/Å² by sliding its layers to another stacking.", "The shortest contact between the crystal's layers is Ba–Ba, which may be partly a chemical bond, unlike those in the van der Waals crystals of our tests.", "The remaining notes are on the crystal's structure and ground state.", "The crystal lies 47 meV per atom above another structure of this formula, one from our own calculations in space group Immm."]}, "run_times": {"this_property": ["r²SCAN+rVV10 single point, 29 runs (4 atoms, 1,170 k-points): 8 to 61 s each on 16 vCPUs, summing to 11 min.", "r²SCAN+rVV10 single point, 4 runs (4 atoms, cell with vacuum): from 27 s (120 k-points) to 3.9 min (117 k-points, spin-polarised) on 4 vCPUs, summing to 8.6 min.", "r²SCAN+rVV10 relaxation in a fixed cell, 5 runs (4 atoms, 117 k-points, cell with vacuum): from 20 s (2 steps) to 37 s (3 steps) on 16 vCPUs, summing to 2.1 min.", "r²SCAN+rVV10 single point with band energies (4 atoms, 120 k-points, bands at 120 k-points, cell with vacuum): 14 s on 16 vCPUs (AMD EPYC).", "Together these used 4.1 vCPU-hours."]}}